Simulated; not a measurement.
{"formula": "LaAu2AlGe", "space_group": "P4/nmm", "property": "optical response and colour of a metal", "method": {"name": "r²SCAN", "program": "dft", "known_error": "In our tests on 21 metals, its reflectance near 633 nm missed the measured one by 4 percentage points in the median, but by 19 to 28 in copper, TiN and AuAl₂, and in an earlier test by 38 in VN."}, "notes": ["The spectrum is that of independent particles, without local fields or spin–orbit coupling. The free electrons' damping isn't calculated, but taken as 0.1 eV. The transitions between bands are smeared by 0.1 eV, and their lifetimes, which would smooth peaks and dips, are left out.", "A reflectance is a flat surface's at normal incidence, and the colour is that of its mirror reflection in daylight. They and ε are means over polarisations. The film is free-standing and has that mean ε, and the sunlight is AM1.5G. The sphere is far smaller than the wavelength, and a value for a range is a mean over photon energy. The dip is the lowest clear local minimum from 390 to 750 nm, and its place is only rough.", "r²SCAN puts the filled d bands of Au too high, so any transitions from them begin too low, in a true metal by some tenths of an eV. r²SCAN misplaces the f levels of La, so the transitions from or to them are unreliable.", "The lowest plasmon is taken as the first energy at which ε₁ rises through zero with an ε₂ under 2, or under 5 if that zero is sharp. The strongest peak of energy loss can lie far higher. Over 8 eV ε₁ often grazes zero, so the plasmon can be many eV wide, and another zero could have counted. Its energy hasn't been tested against measurement."], "structure": {"origin_choice": 2, "cell": {"a": 4.397, "c": 10.762}, "sites": [["La", "2c", 0.25, 0.25, 0.2407], ["Au", "2a", 0.75, 0.25, 0], ["Au", "2c", 0.25, 0.25, 0.6257], ["Al", "2b", 0.75, 0.25, 0.5], ["Ge", "2c", 0.25, 0.25, 0.8616]], "relaxed_in": "r²SCAN", "starting_structure": "a calculated one from the Open Quantum Materials Database"}, "values": {"unscreened_plasma_energy_of_free_electrons_eV": 4.82, "least_unscreened_plasma_energy_over_polarisations_eV": 4.57, "polarisation_of_plasmon_and_onset": "none, as they are those of the mean ε", "lowest_plasmon_eV": 13.05, "interband_onset_eV": null, "reflectance_percent": {"450 nm": 50, "550 nm": 50, "633 nm": 48, "650 nm": 49}, "permittivity_at_633_nm": {"ε1": 1.4, "ε2": 15}, "dip_in_reflectance": {"wavelength_nm": 600, "reflectance_percent": 47}, "interband_ε2": {"0.5 eV": 52, "0.75 eV": 34, "1 eV": 25, "1.25 eV": 15, "1.5 eV": 14, "2 eV": 15, "3 eV": 11, "5 eV": 8.5}, "colour_CIELAB": {"L*": 76, "a*": -2, "b*": -1, "C*": 3}, "sunlight_absorbed_by_an_opaque_piece_percent": 43, "daylight_through_a_10_nm_film_percent": 27, "width_of_hyperbolic_range_eV": 0.0, "absorption_of_a_small_sphere_in_water_um2_per_um3": {"400 to 700 nm": 17, "700 to 1350 nm": 7.5}, "mean_interband_ε2_from_800_to_2500_nm": 26}, "ground_state": {"method": "r²SCAN", "program": "dft", "energy_above_hull_meV_per_atom": 0, "magnetic_order": "none"}, "notes_on_the_results": {"notes": ["The free electrons' plasma energy is 4.82 eV (4.9 across c and 4.6 along c). The mean ε₁ first rises through zero at 1.59 eV, but with an ε₂ of 15 that is too damped to count as a plasmon. The lowest zero that is sharp, or has little loss, is the plasmon at 13.05 eV.", "Up to 8 eV, the mean ε₂ of the transitions between bands has a local peak of 18 at 2.4 eV. It is already over 1 at 0.3 eV, the lowest energy that is looked at, so no onset is given. A clear window, in which it stays under 1 just above the plasmon, is looked for only where the plasmon lies under 5 eV.", "At 633 nm, by axis, ε is 3.8 + 15i across c and −3.4 + 15i along c. Depending on the polarisation, it reflects 46% across c and 54% along c, a contrast of 8 points.", "The absorption of a small sphere of it in water has no strong, clear peak between 0.5 and 5 eV, but rises to 60 μm² per μm³ by 5 eV. The sphere's plasmon needs ε₁ near −3.5 and a small ε₂.", "From 1.48 eV to 2.47 eV, ε₁ is negative for one polarisation and positive for another, and that is the widest of several such stretches. But to count as hyperbolic it has to be larger in size than ε₂ in both, and no such range is 0.05 eV wide. Within that stretch it comes nearest at 1.68 eV, where ε is 4.9 + 15i across c and −5.9 + 17i along c."]}, "run_times": {"this_property": ["r²SCAN single point with independent-particle optics (10 atoms, 294 k-points, 84 empty bands, k·p interpolation between the k-points): 36 min on 4 vCPUs (AMD EPYC)."]}}